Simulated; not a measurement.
{"formula": "Na2FeIO6", "space_group": "P2_1/c", "property": "effective masses", "method": {"name": "r²SCAN without spin–orbit coupling or phonons, as the bare bands' conductivity masses, averaged over each edge's carriers at 300 K", "program": "The DFT code and BoltzTraP2 26.3.1", "known_error": "We have no test on magnets, whose masses depend strongly on the functional."}, "notes": ["A carrier's mass is the harmonic mean over directions.", "The distance to the next band is the least at one k-point, among the states within 0.1 eV of the edge.", "The moments are held in their order, which a real crystal may have lost at 300 K. Another order, even of nearly the same energy, can halve or double a heavy mass.", "Values are capped at 50 mₑ. A heavier mass is only rough, and the interpolation's noise can make it far too light.", "Coordinates of k are in the reciprocal axes of the conventional cell.", "The remaining notes are on the crystal's structure and ground state.", "r²SCAN can choose the wrong magnetic order, or give one to a crystal that really has none."], "caution": "Some of these results are doubtful; see the notes after them.", "structure": {"cell": {"a": 5.341, "b": 5.39, "c": 9.271, "beta": 125.14}, "sites": [["Na", "4e", 0.2428, 0.035, 0.7497], ["Fe", "2a", 0, 0, 0], ["I", "2d", 0.5, 0, 0.5], ["O", "4e", 0.1786, 0.2021, 0.4612], ["O", "4e", 0.2624, 0.7173, 0.4607], ["O", "4e", 0.3336, 0.016, 0.2578]], "relaxed_in": "r²SCAN", "starting_structure": "a calculated one from the Alexandria database"}, "values": {"electron_mass_mₑ": 1.0, "electron_masses_by_direction_mₑ": {"at 10° from [10−1]": 0.92, "along b": 1.1, "at 26° from [101]": 1.1}, "electron_density_of_states_mass_mₑ": 0.98, "effective_density_of_conduction_states_at_300_K_per_cm3": 2.4e+19, "conduction_bottom_at": "zone-boundary point k = (0.5, 0.5, 0)", "distance_to_the_next_conduction_band_of_its_spin_eV": 0.47, "hole_mass_mₑ": 1.4, "hole_masses_by_direction_mₑ": {"along b": 0.83, "along a": 1.2, "normal to the ab plane": "over 50"}, "hole_density_of_states_mass_mₑ": 2.9, "effective_density_of_valence_states_at_300_K_per_cm3": 1.2e+20, "valence_top_at": "Γ", "distance_to_the_next_valence_band_of_its_spin_eV": 0.14}, "ground_state": {"method": "r²SCAN", "program": "dft", "energy_above_hull_meV_per_atom": 12, "magnetic_order": "antiferromagnetic"}, "notes_on_the_results": {"notes": ["Holes, whose edge lies at Γ: 0.83 mₑ along b, 1.16 along a and 300 normal to the ab plane, with a harmonic mean of 1.45. Their density-of-states mass, with all bands and valleys, is 2.88 mₑ. At the edge's own wavevector, the next band of its spin lies 0.22 eV lower. Among the states within 0.1 eV of the edge, that vertical distance falls to about 0.14 eV.", "The gap of these bands, 1.48 eV, is well under HSE06's, 2.99, but HSE06 can overstate the gaps of such compounds, so either may be the nearer.", "The remaining notes are on the crystal's structure and ground state.", "Without a U, the gap in r²SCAN of a compound with moments on an open d shell can be several times too narrow."]}, "run_times": {"this_property": ["r²SCAN single point with band energies, 5 runs (20 atoms, 200 k-points, spin-polarised): from 20 s (bands at 122 k-points) to 57 s (bands at 320 k-points) on 16 vCPUs, summing to 3.8 min.", "BoltzTraP2, band interpolation and Boltzmann transport (20 atoms, 12 bands, 629 irreducible k-points): 13 s on 4 vCPUs (AMD EPYC).", "Together these used 62 vCPU-minutes."]}}